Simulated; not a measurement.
{"title": "On LaCl₃(10-10), one La atom takes 3 I in exchange for the surface's halide", "sort": "ligand exchange", "process": "A model of a step in thermal atomic layer etching. Materials and reagents are varied systematically, so this pair needn't be a known or workable etch.", "surface": "LaCl₃(10-10). The reacting atom is one of the top La atoms, chosen for its low coordination. It starts with 8 Cl as neighbours, of which no Cl is terminal.", "notation": "Each energy is that of its equation's right side less the left, so it's negative where energy is released. What isn't in square brackets is a gas.", "series": [{"series": "On LaCl₃(10-10), one La atom takes 3 of an anionic ligand in exchange for the surface's halide", "what_changes": "the ligand", "here": "I"}, {"series": "On LaCl₃(10-10), one La atom takes one I after another", "what_changes": "their number", "here": 3}, {"series": "On chlorides, heavier halides and chlorinated surfaces, a metal atom takes as many I as its valence", "what_changes": "the surface", "here": "LaCl₃(10-10)"}], "method": {"slab": "The slab was cut from the crystal, at r²SCAN+rVV10's lattice, as a stoichiometric and nonpolar one whose ending the learned potential PET-MAD chose. Both its sides were relaxed in r²SCAN+rVV10 before its lowest atoms were held. For this record DFT relaxed all but the 24 held atoms of the slab's 96 (La₂₄Cl₇₂), in a periodic cell of 14.92 by 15.09 Å at 60° (1.96 nm²) that is 32.5 Å high.", "dft": "Plane-wave PAW DFT in our DFT code, with a cutoff of 570 eV (around which the plane waves fade out), the Γ point alone, Gaussian smearing of 0.02 eV and a dipole correction. Each gas is one molecule in a box, at the same cutoff. Structures were converged on r²SCAN+rVV10's own forces, to 0.03 eV/Å unless a doubt says otherwise, by our optimiser, in which a learned potential only chooses the next point. Each energy is then a single point with a search for lower electronic states, magnetic ones included. The values in HSE06-D3(BJ), rev-vdW-DF2, RPBE and ωB97M-V are such single points on r²SCAN+rVV10's structures, and not those methods' own minima or saddles. RPBE has no dispersion term, so can put a state that dispersion binds, as it does a large adsorbed molecule, far too high.", "search": "Each changed surface was searched with the potential PET-MAD-S 1.6, learned from r²SCAN without spin, with D3(BJ) added, in 432 to 480 relaxations from random starts, short hot dynamics, ligands placed anew and hops of anions. Only forms in which every ligand is whole and bonded to the reacting atom, and no other metal atom has moved by over 1.6 Å, were counted. Those counts include a deeper search, from new starts and with more moves of anions, for the surface with 2 I on its La atom and 2 Cl fewer, the surface with 3 I on its La atom and 3 Cl fewer and the surface without its La atom and 3 Cl. The vacancy was also searched without the limit on moves, which gained 0.1 eV at most. Molecules' shapes and spins were searched with the learned potential OrbMol-v2. DFT relaxed the lowest one or few of each, and its own lowest is given. A lower form may exist.", "crystal": "The bulk crystal is LaCl₃ in the space group P6_3/m, relaxed in r²SCAN+rVV10, with a 4×4×5 mesh of k-points."}, "known_errors": ["This sort missed our check against the temperatures at which chlorosilanes and TiCl₄ begin to etch fluoride powders, which tests only an order. Over 17 cases, the energy of an atom's whole removal from one flat face in r²SCAN+rVV10 put 28 of 38 like pairs (74%) in the measured order, where the mark was 75% and chance gives 50%. Those cases rest on seven slabs, and no other ligand or sort of surface was tested.", "A search with twice the effort and another seed led DFT to a form of one of the changed surfaces over 0.1 eV lower in 11 of 46 repeated cases (by up to 1.33 eV). Those repeats were made without any deeper search. On halides, slabs with 1.5 to 2.1 times the atoms changed 12 cases' energies by 0.076 eV on average (2.1% of their mean size), and by at most 0.22. VASP, on the same structures and where it found the same total moments, changed 26 cases' energies by 0.035 eV on average (1.3% of their mean size), and by at most 0.18. A finer k-mesh changed 24 cases' energies by 0.007 eV on average (0.2% of their mean size), and by at most 0.08.", "With two or more ligands on the atom, one search alone can miss a far lower form. ", "Molecules and crystals passed our check of the changes between like cases, against measured or tabulated enthalpies, which include the vibrations that these energies lack. r²SCAN+rVV10's mean errors, with their shares of the enthalpies' mean size, were 0.17 eV (5%) for 19 sublimations of halides, 0.10 eV (9%) for 13 gaseous dimers and adducts, 0.31 eV (33%) for 9 gas reactions that each exchange two to four F for Cl (half of it from InF₃ alone) and 0.33 eV (35%) for 4 reactions that form gaseous acetylacetonates. In the first two groups its values mostly lie above the enthalpies. On r²SCAN+rVV10's structures the four shares were 4, 8, 50 and 52% in HSE06-D3(BJ); 11, 10, 39 and 46% in rev-vdW-DF2; 43, 42, 41 and 53% in RPBE; 4, 5, 35 and 24% in ωB97M-V.", "Energies are electronic ones, extrapolated to no smearing, with no zero-point, thermal or entropy terms and no spin–orbit coupling. They hold for this slab and coverage, and the slab's size wasn't varied for this case.", "These are differences between minima. No barrier was calculated, nor any decomposition of the ligands, and each gas is the one written molecule, though some would condense or form larger ones."], "values": [{"quantity": "energy to take up the last ligand from its acid", "definition": "[the surface with 2 I on its La atom and 2 Cl fewer] + HI → [the surface with 3 I on its La atom and 3 Cl fewer] + HCl", "eV": {"r²SCAN+rVV10": 0.16, "HSE06-D3(BJ)": -0.04, "rev-vdW-DF2": 0.18, "RPBE": 0.31, "ωB97M-V": 0.14}, "agreement": "The 4 methods with dispersion disagree on the sign, and span 0.22 eV, or 138% of r²SCAN+rVV10's value. RPBE, without dispersion, has the same sign as r²SCAN+rVV10."}, {"quantity": "energy for the atom to leave with its ligands", "definition": "[the surface with 3 I on its La atom and 3 Cl fewer] → [the surface without its La atom and 3 Cl] + LaI₃", "eV": {"r²SCAN+rVV10": 4.93, "HSE06-D3(BJ)": 5.47, "rev-vdW-DF2": 4.54, "RPBE": 1.96, "ωB97M-V": 5.53}, "agreement": "The 4 methods with dispersion agree on the sign, and span 0.99 eV, or 20% of r²SCAN+rVV10's value. RPBE, without dispersion, has the same sign as r²SCAN+rVV10."}, {"quantity": "energy for the atom to leave as its plain halide", "definition": "[the starting surface] → [the surface without its La atom and 3 Cl] + LaCl₃", "eV": {"r²SCAN+rVV10": 4.93, "HSE06-D3(BJ)": 5.1, "rev-vdW-DF2": 4.51, "RPBE": 2.21, "ωB97M-V": 5.44}, "agreement": "The 4 methods with dispersion agree on the sign, and span 0.93 eV, or 19% of r²SCAN+rVV10's value. RPBE, without dispersion, has the same sign as r²SCAN+rVV10."}, {"quantity": "energy of the whole removal from this site", "definition": "[the starting surface] + 3 HI → [the surface without its La atom and 3 Cl] + LaI₃ + 3 HCl", "eV": {"r²SCAN+rVV10": 5.0, "HSE06-D3(BJ)": 5.06, "rev-vdW-DF2": 4.7, "RPBE": 2.37, "ωB97M-V": 5.56}, "agreement": "The 4 methods with dispersion agree on the sign, and span 0.86 eV, or 17% of r²SCAN+rVV10's value. RPBE, without dispersion, has the same sign as r²SCAN+rVV10."}, {"quantity": "energy of the whole removal from the bulk crystal", "definition": "[one La atom's share of the bulk crystal] + 3 HI → LaI₃ + 3 HCl", "eV": {"r²SCAN+rVV10": 3.56, "HSE06-D3(BJ)": 3.61, "rev-vdW-DF2": 3.38, "RPBE": 1.65, "ωB97M-V": 3.91}, "agreement": "The 4 methods with dispersion agree on the sign, and span 0.53 eV, or 15% of r²SCAN+rVV10's value. RPBE, without dispersion, has the same sign as r²SCAN+rVV10."}], "notes": ["In the search for the surface with 3 I on its La atom and 3 Cl fewer, the learned potential met a form 0.24 eV below its own lowest, in which a ligand was no longer bonded to the reacting atom, and which DFT didn't calculate. That form was passed over, so the state may be metastable."], "states": {"about": "All of these are r²SCAN+rVV10's, unless a key names another method. An atom's number is its place in the cell, and a bonded neighbour is any atom within about 1.3 times the sum of the covalent radii. A slab's gap and edges are those of the whole thin slab at its k-points, surface states and underside included, so they aren't the material's own. Where a molecule has no bound empty level, its LUMO is a state of its box. The dipole is the whole cell's, and is positive where its positive end is on top. Numbers differ from state to state. Positions are those of the reacting atom, its ligands and their bonded neighbours, or of the atoms around a vacancy, with the vacuum along +z.", "each": [{"state": "the starting surface", "formula": "La₂₄Cl₇₂", "bonded_neighbours_Å": {"La22": "8 Cl at 2.87 to 3.00"}, "bonds_that_tie_it_to_the_surface_Å": {"La22": [2.87, 2.87, 2.89, 2.93, 2.95, 2.95, 3.0, 3.0]}, "bader_charges_e": {"La22": 2.14}, "gap_eV": {"r²SCAN+rVV10": 4.34, "HSE06-D3(BJ)": 5.71}, "band_edges_from_the_vacuum_eV": {"r²SCAN+rVV10": {"highest_filled": -8.01, "lowest_empty": -3.68}, "HSE06-D3(BJ)": {"highest_filled": -8.57, "lowest_empty": -2.87}}, "dipole_e_Å": -0.01, "positions_Å": "La22 11.19 1.09 16.20; Cl56 10.42 -1.09 14.37; Cl57 13.23 -1.09 16.48; Cl65 12.98 1.09 13.88; Cl75 10.42 3.28 14.37; Cl76 13.23 3.28 16.48; Cl77 8.31 1.09 15.90; Cl85 10.32 -1.09 17.85; Cl89 10.31 3.28 17.85"}, {"state": "the surface with 2 I on its La atom and 2 Cl fewer", "formula": "La₂₄I₂Cl₇₀", "other_starts_relaxed_by_dft_lie_higher_by_eV": [0.19, 0.22, 0.46], "bonded_neighbours_Å": {"La22": "Cl77 2.91, Cl65 2.94, Cl56 2.94, Cl75 2.94, Cl57 2.98, Cl76 2.98, I96 3.26, I95 3.26"}, "bonds_that_tie_it_to_the_surface_Å": {"La22": [2.91, 2.94, 2.94, 2.94, 2.98, 2.98]}, "ligands'_bonds_to_metal_atoms_Å": ["I: I95–La20 3.24, I95–La22 3.26", "I: I96–La14 3.24, I96–La22 3.26"], "rise_from_its_starting_place_Å": 0.03, "bader_charges_e": {"La22": 2.07, "I95": -0.61, "I96": -0.61, "sum over the ligands": -1.23}, "gap_eV": {"r²SCAN+rVV10": 3.32, "HSE06-D3(BJ)": 4.49}, "dipole_e_Å": -0.11}, {"state": "the surface with 3 I on its La atom and 3 Cl fewer", "formula": "La₂₄I₃Cl₆₉", "other_starts_relaxed_by_dft_lie_higher_by_eV": [0.17, 0.26, 0.29], "bonded_neighbours_Å": {"La22": "Cl76 2.89, Cl74 2.93, Cl56 2.94, Cl64 2.98, Cl75 2.99, I95 3.23, I96 3.29, I94 3.29"}, "bonds_that_tie_it_to_the_surface_Å": {"La22": [2.89, 2.93, 2.94, 2.98, 2.99]}, "ligands'_bonds_to_metal_atoms_Å": ["I: I94–La14 3.32, I94–La17 3.35, I94–La22 3.29", "I: I95–La20 3.25, I95–La22 3.23", "I: I96–La14 3.28, I96–La22 3.29"], "rise_from_its_starting_place_Å": 0.1, "bader_charges_e": {"La22": 2.03, "I94": -0.6, "I95": -0.61, "I96": -0.62, "sum over the ligands": -1.83}, "gap_eV": {"r²SCAN+rVV10": 2.99, "HSE06-D3(BJ)": 4.13}, "band_edges_from_the_vacuum_eV": {"r²SCAN+rVV10": {"highest_filled": -6.78, "lowest_empty": -3.79}, "HSE06-D3(BJ)": {"highest_filled": -7.16, "lowest_empty": -3.03}}, "dipole_e_Å": -0.14, "positions_Å": "La14 11.12 -3.39 16.29; La17 14.99 -1.09 14.10; La20 11.19 5.55 16.21; La22 11.12 1.13 16.30; Cl56 10.42 -1.11 14.53; Cl64 12.98 1.04 13.98; Cl74 10.41 3.30 14.46; Cl75 13.17 3.30 16.49; Cl76 8.26 1.12 15.89; I94 13.41 -1.11 17.05; I95 10.16 3.38 18.41; I96 9.92 -1.14 18.35"}, {"state": "HI", "formula": "HI", "bonded_neighbours_Å": {"H1": "I2 1.61"}, "bader_charges_e": {"H1": -0.06, "I2": 0.06}}, {"state": "HCl", "formula": "HCl", "bonded_neighbours_Å": {"H1": "Cl2 1.28"}, "bader_charges_e": {"H1": 0.29, "Cl2": -0.29}}, {"state": "the surface without its La atom and 3 Cl", "formula": "La₂₃Cl₆₉", "other_starts_relaxed_by_dft_lie_higher_by_eV": [0.01, 0.19, 0.56], "bonded_neighbours_Å": {"Cl55": "La13 2.77, La14 2.88", "Cl73": "La21 2.77, La20 2.88", "Cl63": "La17 2.80, La16 2.80", "Cl85": "La20 2.76, La16 2.98", "Cl81": "La14 2.76, La17 2.98", "La14": "Cl81 2.76, Cl54 2.85, Cl55 2.88, Cl59 2.89, Cl82 2.90, Cl56 2.90, Cl76 2.94", "La20": "Cl85 2.76, Cl61 2.85, Cl73 2.88, Cl84 2.89, Cl68 2.89, Cl70 2.90, Cl69 2.93", "La16": "9 Cl at 2.80 to 3.09"}, "gap_eV": {"r²SCAN+rVV10": 4.16, "HSE06-D3(BJ)": 5.48}, "dipole_e_Å": 0.16, "positions_Å": "La14 18.58 9.74 15.98; La16 22.20 16.32 14.21; La20 18.58 18.67 15.98; Cl55 17.50 12.23 15.02; Cl63 20.38 14.20 14.05; Cl73 17.50 16.18 15.02; Cl81 20.50 11.62 16.61; Cl85 20.50 16.79 16.61"}, {"state": "LaI₃", "formula": "LaI₃", "bonded_neighbours_Å": {"La1": "I4 2.95, I3 2.95, I2 2.95"}, "bader_charges_e": {"La1": 1.87, "I2": -0.62, "I3": -0.62, "I4": -0.62}, "homo_lumo_gap_eV": {"r²SCAN+rVV10": 3.45, "HSE06-D3(BJ)": 4.11}, "positions_Å": "La1 8.89 8.36 8.44; I2 6.38 7.81 6.98; I3 10.64 6.06 9.01; I4 10.21 10.95 7.89"}, {"state": "LaCl₃", "formula": "LaCl₃", "bonded_neighbours_Å": {"La1": "Cl3 2.58, Cl4 2.58, Cl2 2.58"}, "bader_charges_e": {"La1": 2.07, "Cl4": -0.69}}]}, "run_times": ["r²SCAN+rVV10 relaxation in our DFT code, with the learned potential PET-MAD choosing the steps, 17 runs (92 to 96 atoms): 38 to 272 s each on 16 vCPUs (AMD EPYC, Intel Xeon).", "r²SCAN+rVV10 single point in our DFT code, with a search for lower electronic states, 17 runs (92 to 96 atoms): 76 to 336 s each on 16 vCPUs (AMD EPYC, AMD EPYC 9755, Intel Xeon).", "search for low forms with the learned potential PET-MAD and D3(BJ), 9 runs (92 to 96 atoms): 737 to 2,035 s each on 16 vCPUs (AMD EPYC, Intel Xeon).", "search for low forms with the learned potential PET-MAD and D3(BJ) (96 atoms): 1,406 s on 32 vCPUs (AMD EPYC).", "rev-vdW-DF2 single point in our DFT code, with a search for lower electronic states, 5 runs (92 to 96 atoms): 58 to 242 s each on 16 vCPUs (AMD EPYC, Intel Xeon, Intel Xeon Platinum 8259CL).", "RPBE single point in our DFT code, with a search for lower electronic states, 5 runs (92 to 96 atoms): 40 to 175 s each on 16 vCPUs (AMD EPYC, Intel Xeon, Intel Xeon Platinum 8259CL).", "HSE06-D3(BJ) single point in our DFT code, with a search for lower electronic states, 3 runs (92 to 96 atoms): 18 to 22 s each on one H200.", "ωB97M-V single point in our DFT code, with a search for lower electronic states, 3 runs (96 atoms): 46 to 48 s each on one H100.", "HSE06-D3(BJ) single point in our DFT code, with a search for lower electronic states, 2 runs (96 atoms): 17 s each on one H100.", "search for a molecule's low forms with the learned potential OrbMol-v2, 4 runs (2 to 4 atoms): 9 to 12 s each on 8 vCPUs (AMD EPYC).", "r²SCAN+rVV10 relaxation of a molecule in our DFT code, with the learned potential OrbMol-v2 choosing the steps, 4 runs (2 to 4 atoms): 12 to 59 s each on 16 vCPUs (AMD EPYC, Intel Xeon).", "r²SCAN+rVV10 single point of a molecule in our DFT code, with a search for lower electronic states, 4 runs (2 to 4 atoms): 37 to 120 s each on 8 vCPUs (AMD EPYC, Intel Xeon).", "rev-vdW-DF2 single point of a molecule in our DFT code, with a search for lower electronic states, 4 runs (2 to 4 atoms): 21 to 28 s each on 8 vCPUs (AMD EPYC).", "RPBE single point of a molecule in our DFT code, with a search for lower electronic states, 4 runs (2 to 4 atoms): 9 to 14 s each on 8 vCPUs (AMD EPYC).", "HSE06-D3(BJ) single point of a molecule in our DFT code, with a search for lower electronic states, 3 runs (2 to 4 atoms): 17 to 31 s each on 8 vCPUs (AMD EPYC).", "ωB97M-V single point of a molecule in our DFT code, with a search for lower electronic states, 3 runs (2 to 4 atoms): 60 to 90 s each on 8 vCPUs (AMD EPYC).", "ωB97M-V single point in our DFT code, with a search for lower electronic states, 2 runs (92 atoms): 45 to 48 s each on one H200.", "HSE06-D3(BJ) single point of a molecule in our DFT code, with a search for lower electronic states (4 atoms): 39 s on 16 vCPUs (Intel Xeon).", "ωB97M-V single point of a molecule in our DFT code, with a search for lower electronic states (4 atoms): 200 s on 16 vCPUs (Intel Xeon).", "r²SCAN+rVV10 single point of the bulk crystal in our DFT code, with a search for lower electronic states (8 atoms): 7 s on 16 vCPUs (AMD EPYC).", "rev-vdW-DF2 single point of the bulk crystal in our DFT code, with a search for lower electronic states (8 atoms): 5 s on 16 vCPUs (AMD EPYC).", "RPBE single point of the bulk crystal in our DFT code, with a search for lower electronic states (8 atoms): 5 s on 16 vCPUs (AMD EPYC).", "HSE06-D3(BJ) single point of the bulk crystal in our DFT code, with a search for lower electronic states (8 atoms): 97 s on 16 vCPUs (AMD EPYC).", "ωB97M-V single point of the bulk crystal in our DFT code, with a search for lower electronic states (8 atoms): 18 s on one H200."]}